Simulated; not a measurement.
{"formula": "SrWF5", "space_group": "C2/c", "property": "electronic permittivity and Born charges", "method": {"name": "HSE06 perturbation theory, with the ions held, on the structure from r²SCAN+U (U = 3 eV on W), in its magnetic order", "program": "dft", "known_error": "In our tests of HSE06 on 15 magnetic insulators, beside four in which it gave no value or didn't finish, the electronic permittivity was typically 6% from the measured one, and no crystal's mean error was much over 10%, except in two compounds of Eu, whose values were 20 and 51% too high, but no tested crystal had a moment on a 4d or 5d metal."}, "notes": ["The indices and the reflectance, at normal incidence, hold well below the gap and above the vibrations, and the polarisability is by Clausius and Mossotti's relation. A single permittivity is a mean over directions, and the single index and the reflectance follow from the mean electronic permittivity. The principal indices are listed lowest first, and the birefringence is their spread.", "Tensors have x along a and y in the plane of a and b, and a Born tensor is that of the atom at its site's listed position, with a row for each direction of the field. An element's sites are numbered in the structure's order.", "The structure's stability wasn't tested in HSE06.", "The values leave out spin–orbit coupling.", "The remaining notes are on the crystal's structure and ground state.", "The gap in r²SCAN+U may be too narrow, but a U on Mo or W can also open a gap in a crystal that is really a metal.", "The magnetic orders were compared without spin–orbit coupling, which is strong on W, and can change which is lowest.", "r²SCAN+U can choose the wrong magnetic order, or give one to a crystal that really has none."], "caution": "The crystal's structure or ground state is in some doubt; see the notes after the results.", "values": {"electronic_permittivity": 2.16, "refractive_index": 1.47, "principal_refractive_indices": [1.458, 1.469, 1.478], "birefringence": 0.02, "reflectance_below_the_gap": 0.036, "electronic_polarisability_Å3_per_formula_unit": 8.22, "electronic_permittivity_tensor": [[2.16, 0, -0.01], [0, 2.13, 0], [-0.01, 0, 2.18]], "born_charges_e": [{"site": "Sr", "mean": 2.56, "tensor": [[2.66, 0, 0.11], [0, 2.56, 0], [0.13, 0, 2.45]]}, {"site": "W", "mean": 3.12, "tensor": [[3.15, -0.33, 0.1], [-0.22, 3.13, 0.27], [0.09, 0.44, 3.06]]}, {"site": "F1", "mean": -1.14, "tensor": [[-0.68, 0, 0.75], [0, -0.72, 0], [0.76, 0, -2.02]]}, {"site": "F2", "mean": -1.13, "tensor": [[-0.6, -0.13, 0.17], [-0.06, -1.91, 0.1], [0.17, 0.19, -0.89]]}, {"site": "F3", "mean": -1.13, "tensor": [[-1.96, -0.13, -0.65], [-0.09, -0.57, -0.01], [-0.65, -0.03, -0.86]]}]}, "structure": {"cell": {"a": 9.651, "b": 7.013, "c": 8.029, "beta": 114.4}, "sites": [["Sr", "4e", 0, 0.4621, 0.25], ["W", "4a", 0, 0, 0], ["F", "4e", 0, 0.0935, 0.25], ["F", "8f", 0.0074, 0.295, 0.9741], ["F", "8f", 0.2318, 0.0222, 0.6186]], "relaxed_in": "r²SCAN+U (U = 3 eV on W)", "starting_structure": "a calculated one from the Alexandria database"}, "ground_state": {"method": "r²SCAN+U", "program": "dft", "energy_above_hull_meV_per_atom": 48, "magnetic_order": "antiferromagnetic"}, "notes_on_the_results": {"notes": ["The remaining notes are on the crystal's structure and ground state.", "The lowest calculated mixture of competing phases rests on the fitted energy of W, with which that metal's compounds are usually off by 0.1 eV for each of its atoms, and seldom by over 0.3. Alloys and other metal-rich compounds of W are left out in r²SCAN+U, and one of them might lower the mixture."]}, "run_times": {"this_property": ["HSE06 single point (14 atoms, 12 k-points, spin-polarised): 23 s on 16 vCPUs (Intel Xeon).", "HSE06 DFPT permittivity and Born charges with their ground state (14 atoms, 12 k-points, further k-points of its own for the field's response, spin-polarised): 6.5 min on 16 vCPUs (Intel Xeon).", "Together these used 1.8 vCPU-hours."]}}